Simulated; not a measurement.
{"formula": "YSc5S6", "space_group": "C2/m", "property": "relaxed structure and formation energy", "method": {"name": "r²SCAN", "program": "dft", "known_error": "On compounds other than oxides and halides in our tests, it missed measured formation enthalpies by 0.06 eV per atom and volumes by 1.6% on average. Its competing phases and elements may have used any of our builds. Put on one zero, their energies agreed within 0.13 meV per atom in nine of ten, but about one magnetic run in fifty ended in another state."}, "notes": ["A learned potential took the relaxation's first steps, and DFT finished it. No distortion of lower symmetry was looked for, except any that an order of spins or orbitals brings, so the crystal may be unstable against one.", "The hull is built from a list of measured and predicted phases of these elements, in the same method. Most of those were relaxed by a learned potential and then loosely by DFT, which in a few left the potential's cell as it was.", "In our tests the cohesive energies of 22 transition metals missed by 0.4 eV per atom on average, and a compound carries its elements' errors in proportion.", "The states at the Fermi level are averaged over about 0.1 eV.", "A label such as Sc1 counts that element's sites, in the structure's order.", "The formation energy is relative to hcp Y (ferromagnetic in r²SCAN, unlike the real metal; the moments lower that metal by about 40 meV per Y atom), hcp Sc (ferromagnetic in r²SCAN, unlike the real metal; the moments lower that metal by about 40 meV per Sc atom) and orthorhombic S₈.", "Our list of phases has no other structure of this formula, so none was compared."], "values": {"formation_energy_eV_per_atom": -2.121, "energy_above_hull_meV_per_atom": 25, "cohesive_energy_eV_per_atom": 5.62, "band_gap_eV": 0.0, "states_at_fermi_level_per_eV_per_atom": 0.49, "unenhanced_sommerfeld_coefficient_mJ_per_K2_per_mol_of_atoms": 1.16, "density_g_per_cm3": 3.83, "volume_Å3_per_atom": 18.26, "magnetic_order": "none", "dimensions_of_bonding": 3, "is_polar": false, "nearest_neighbours_Å": {"Sc–S": 2.57, "Y–S": 2.7}, "neighbours": {"Y": "6 S (2 at 2.70 and 4 at 2.71 Å) [YS₆ octahedron]", "Sc1": "6 S (2 at 2.57 and 4 at 2.64 Å) [ScS₆ octahedron, angles 87 to 93°]", "Sc2": "6 S (2 at 2.61, 2 at 2.63 and 2 at 2.64 Å) and 9 Sc at 3.69 to 3.76 Å [ScS₆ octahedron]", "Sc3": "6 S (2 at 2.59, 2 at 2.61 and 2 at 2.64 Å) and 10 Sc at 3.62 to 3.78 Å [ScS₆ octahedron, angles 88 to 94°]", "S1": "5 Sc (1 at 2.57 and 4 at 2.61 Å) and 1 Y at 2.70 Å", "S2": "5 Sc (1 at 2.59, 1 at 2.63 and 3 at 2.64 Å) and 1 Y at 2.71 Å"}, "shortest_distances_of_other_pairs_Å": {"Y–Sc": 3.7}, "lowest_mixture_of_other_formulas": [{"formula": "ScS", "space_group": "P6_3/mmc", "share_of_atoms": 0.833, "formation_energy_eV_per_atom": -2.123, "structure_is_by_analogy": true}, {"formula": "YS", "space_group": "Fm-3m", "share_of_atoms": 0.167, "formation_energy_eV_per_atom": -2.264, "structure_is_from": "the Materials Project"}], "energy_above_that_mixture_meV_per_atom": 25}, "structure": {"cell": {"a": 6.453, "b": 11.167, "c": 6.453, "beta": 109.48}, "sites": [["Y", "2a", 0, 0, 0], ["Sc", "2d", 0, 0.5, 0.5], ["Sc", "4g", 0, 0.3348, 0], ["Sc", "4h", 0, 0.1622, 0.5], ["S", "4i", 0.2577, 0, 0.7457], ["S", "8j", 0.2433, 0.3283, 0.7439]], "relaxed_in": "r²SCAN", "before_relaxation": {"source": "a calculated one from the Alexandria database", "space_group": "C2/m", "cell": {"a": 6.451, "b": 11.207, "c": 6.465, "beta": 109.45}, "sites": [["Y", "2a", 0, 0, 0], ["Sc", "2d", 0, 0.5, 0.5], ["Sc", "4g", 0, 0.3345, 0], ["Sc", "4h", 0, 0.1617, 0.5], ["S", "4i", 0.2587, 0, 0.7461], ["S", "8j", 0.2428, 0.3281, 0.7435]]}}, "notes_on_the_results": {"notes": ["Through its 6 S, Y shares edges with 12 Sc, and corners with 6 Sc. Through their 6 S, Sc1 and Sc3 each share edges with 2 Y and 10 Sc, and corners with 2 Y and 4 Sc (Sc–S–Sc 176 to 177°). Through its 6 S, Sc2 shares edges with 3 Y and 9 Sc, and corners with 6 Sc (Sc–S–Sc 176 to 177°).", "The relaxed crystal is itself among the listed phases, one from Alexandria.", "No lower state came from starting with parallel or opposed spins."]}, "run_times": {"relaxation_and_ground_state": ["The learned potential PET-MAD, first guess at the structure, which DFT may not use (12 atoms): 18 s on 4 vCPUs (AMD EPYC).", "r²SCAN single point, 2 runs (12 atoms): 12 s (160 k-points, light settings) and 16 s (36 k-points, spin-polarised) on 4 vCPUs (AMD EPYC).", "r²SCAN single point, 9 runs (12 atoms): from 8 s to 16 s (both of those: 160 k-points, spin-polarised, light settings) on 16 vCPUs, summing to 1.7 min.", "r²SCAN relaxation (12 atoms, 192 k-points, 5 steps): 21 s on 16 vCPUs (AMD EPYC).", "r²SCAN single point with band energies (12 atoms, 6×6×6 k-mesh, bands at 282 k-points): 14 s on 16 vCPUs (AMD EPYC).", "Together these used 40 vCPU-minutes."]}}